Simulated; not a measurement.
{"formula": "YTaNi2Sn2", "space_group": "Pmn2_1", "property": "effective masses", "method": {"name": "r²SCAN without spin–orbit coupling or phonons, as the bare bands' conductivity masses, averaged over each edge's carriers at 300 K", "program": "The DFT code and BoltzTraP2 26.3.1", "known_error": "We have no test on the edges of a gap that may lie between d levels, whose masses depend strongly on the functional."}, "notes": ["A carrier's mass is the harmonic mean over directions.", "The distance to the next band is the least at one k-point, among the states within 0.1 eV of the edge.", "Spin–orbit coupling on its heavy atoms can change the masses markedly.", "Coordinates of k are in the reciprocal axes of the conventional cell.", "The remaining notes are on the crystal's structure and ground state.", "In an intermetallic compound, boride, carbide or silicide of a transition metal, the gap in r²SCAN can be too wide as well as too narrow."], "values": {"electron_mass_mₑ": 0.64, "electron_masses_by_direction_mₑ": {"along c": 0.41, "along a": 0.69, "along b": 1.2}, "electron_density_of_states_mass_mₑ": 1.5, "effective_density_of_conduction_states_at_300_K_per_cm3": 4.6e+19, "conduction_bottom_at": "near k = (0.48, 0, 0)", "distance_to_the_next_conduction_band_eV": 0.0, "hole_mass_mₑ": 0.97, "hole_masses_by_direction_mₑ": {"along b": 0.6, "along c": 1.0, "along a": 2.3}, "hole_density_of_states_mass_mₑ": 1.6, "effective_density_of_valence_states_at_300_K_per_cm3": 5.1e+19, "valence_top_at": "Γ", "distance_to_the_next_valence_band_eV": 0.01}, "structure": {"cell": {"a": 4.315, "b": 8.74, "c": 6.166}, "sites": [["Y", "2a", 0, 0.1206, 0], ["Ta", "2a", 0, 0.6229, 0.0101], ["Ni", "2a", 0, 0.3905, 0.2682], ["Ni", "2a", 0, 0.8496, 0.2353], ["Sn", "2a", 0, 0.1373, 0.4966], ["Sn", "2a", 0, 0.6198, 0.5169]], "relaxed_in": "r²SCAN", "starting_structure": "a calculated one from the Open Quantum Materials Database"}, "ground_state": {"method": "r²SCAN", "program": "dft", "energy_above_hull_meV_per_atom": 0, "magnetic_order": "none"}, "run_times": {"this_property": ["r²SCAN single point with band energies, 2 runs (12 atoms, 96 k-points): 19 s (bands at 2 k-points) and 39 s (bands at 54 k-points) on 4 vCPUs (AMD EPYC).", "r²SCAN single point with band energies, 5 runs (12 atoms, 96 k-points): from 19 s (bands at 252 k-points) to 30 s (bands at 320 k-points) on 16 vCPUs (AMD EPYC), summing to 2.1 min.", "BoltzTraP2, band interpolation and Boltzmann transport (12 atoms, 6 bands, 770 irreducible k-points): 20 s on 4 vCPUs (Intel Xeon).", "Together these used 38 vCPU-minutes."]}}